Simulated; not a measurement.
{"formula": "Li5PS4Cl2", "space_group": "Amm2", "property": "Bader charges", "method": {"name": "r²SCAN, with Bader's analysis of the density", "program": "our DFT code", "known_error": "In our tests on over 100 crystals, our DFT code's and VASP's mean charges of an element differed by 0.01 e in the median, and by about 0.3 e at most, in perchlorates, where our DFT code's match a calculation with all the electrons."}, "notes": ["A Bader charge is not an oxidation state: in a salt it's usually smaller, and in an alloy it also counts how the atoms share the space.", "Our own script averages the atoms' charges, and gives any maximum of the density on a bond between two like atoms of a non-metal or metalloid to those atoms.", "The remaining notes are on the crystal's structure and ground state.", "The gap in r²SCAN is typically 20 to 30% too narrow, by our tests."], "values": {"mean_charges_e": {"Li": 0.9, "P": 1.55, "S": -1.06, "Cl": -0.92}, "mean_basin_volumes_Å3": {"Li": 3.7, "P": 10.4, "S": 32.2, "Cl": 32.4}}, "structure": {"cell": {"a": 7.181, "b": 10.397, "c": 5.97}, "sites": [["Li", "2a", 0, 0, 0], ["Li", "8f", 0.254, 0.1926, 0.4868], ["P", "2b", 0.5, 0, 0.9434], ["S", "4c", 0.2673, 0, 0.7431], ["S", "4e", 0.5, 0.1601, 0.1456], ["Cl", "4d", 0, 0.1767, 0.2341]], "relaxed_in": "r²SCAN", "starting_structure": "a calculated one from the Materials Project"}, "ground_state": {"method": "r²SCAN", "program": "our DFT code", "energy_above_hull_meV_per_atom": 19, "magnetic_order": "none"}, "run_times": {"this_property": ["Our DFT code, r²SCAN single point with Bader charges (12 atoms, 180 k-points): 14 s on 4 vCPUs (Intel Xeon)."]}}